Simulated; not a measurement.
{"step": "Al(N(CH3)2)(acac)* → Al(N(CH3)2)* + acac*", "abbreviations": {"acac": "acetylacetonate, C5H7O2"}, "face": "θ-CuAl₂(001)", "about": "Part of a network of reactions for the thermal atomic layer deposition of CuAl2 on itself. The slab was cut from the crystal at rev-vdW-DF2's lattice (a = 6.044, c = 4.870 Å), and is 7.1 Å thick, with its lowest 55% of atoms held and Al outermost. In rev-vdW-DF2 it had the lowest surface energy of 29 endings of 9 low-index faces that aren't polar, each in its smallest cell, at chemical potentials midway between those of the film's equilibria with its two neighbouring solids. In rev-vdW-DF2's tests of this slab with Cl, CO and an adatom, a finer k-mesh than the energies' moved an energy of adsorption by up to 0.07 eV (5.8%), a wider cell (where the site was the same) by 0.02 eV (1.8%), and more held layers by 0.10 eV (8.0%), where the percentages are of those energies' mean size. The film is taken to be this form of the crystal, though it may grow in another, or be amorphous.", "method": "Plane-wave PAW DFT in our DFT code. rev-vdW-DF2 made the structures and vibrations, from starts that learned potentials proposed, and r²SCAN+rVV10, optB88-vdW and RPBE are single points on those structures. optB88-vdW is close kin to rev-vdW-DF2, so their agreement shows little, and RPBE has no dispersion, so it binds large fragments too weakly. A star marks what is adsorbed. Each fragment is alone in its cell on a clean face, where a film that grows is crowded and rough. Energies are electronic, with no zero-point energy unless they say so. The slab is Al80Cu30, with its lowest 60 atoms held, in a cell of 1.83 nm² by 25 Å, with a dipole correction. Its k-mesh is 2×2 shifted for structures and 3×3 for energies, which are extrapolated from a Gaussian smearing of 0.2 eV. Each energy had a search for lower electronic states. rev-vdW-DF2's also tested for a magnet, and the other methods have spin only where it found one. Wavenumbers are with the slab held still, so by the reduced mass the stretch of a bond to one of its atoms is too low, by up to about half where that atom is much the lighter. Reactants and products are each at their lowest found, and apart, from runs that aren't among those timed here. Atoms count as bonded within 1.22 times the sum of their covalent radii plus 0.1 Å, and hollows of different stacking aren't told apart.", "search": "The learned potential PET-MAD began 32 scans, and refined the lowest, which it also tried at 24 other places. Another learned potential climbed from 32 copies of the lowest tops. DFT tried 1 of the lowest paths, and a lower one may exist. Moves between sites and conformers are taken to be faster than the step. One calculator jumped between all these structures, which is the likely cause of any warning on its trajectory's energy.", "known_errors": ["Against 15 barriers of small molecules on Ru, Rh, Ir and NiAl, derived from measurements (three are those of functionals that match molecular beams, one of them RPBE), the mean absolute error was 0.41 eV (46% of the mean size) in rev-vdW-DF2, 0.50 (55%) in r²SCAN+rVV10, 0.35 (39%) in optB88-vdW and 0.16 (18%) in RPBE. On average rev-vdW-DF2 put the 7 from the gas 0.56 eV (77%) too low, the 5 splittings on the surface 0.29 eV (31%) too low and the 3 recombinations 0.28 eV (22%) too high. In rev-vdW-DF2, 29 differences between them of over 0.2 eV (0.87 on average) were 58% off, and 86% had the right sign. So rev-vdW-DF2 missed our pass mark (0.2 eV and 25%, with differences under 50% off and 85% right in sign). RPBE met it. Trends between faces are barely tested. No measured case had a halogen, a precursor or a large ligand, or was on Mo or a silicide.", "In all 26 whole reactions that were checked against tabulated enthalpies (of metal halides, carbonyls and RuO₄), all four methods put the way from the gaseous precursor to the film too far uphill, by a mean 1.6 to 1.9 eV a molecule (47% to 57% of the mean size). Their spread doesn't show this error, and how it's shared among the steps is unknown.", "A random 162 steps were searched again on PET-MAD alone, about three times as hard and from another seed. In rev-vdW-DF2 its top was over 0.1 eV lower (about 14% of a typical barrier) in 24, and that much higher in 11. Only 10 of the lower ones were converged saddles that lead to the products, and those were at most 0.5 eV lower.", "As a test of the program alone, VASP made r²SCAN+rVV10 single points on the same structures for 1099 steps of smaller fragments without spin. Its barriers differed from our DFT code's by a mean 0.004 eV (0.6% of their mean size), and by at most 0.03."], "outcome": "The top is a saddle that was converged on DFT's forces, with a negative curvature along its mode. DFT relaxations from its two sides gave the structures before and after it. Those could stop at 0.05 eV/Å, so either may be a shelf and no true minimum. It's the highest point of a path of several stages, not all of which DFT followed.", "top_above_the_reactants_eV": {"rev-vdW-DF2": 0.95, "r²SCAN+rVV10": 1.1, "optB88-vdW": 0.97, "RPBE": 1.21, "range": "0.26 eV, 25% of their mean size (0.15 eV without RPBE)"}, "reaction_energy_eV": {"rev-vdW-DF2": 0.33, "r²SCAN+rVV10": 0.36, "optB88-vdW": 0.36, "RPBE": 0.4, "range": "0.07 eV, 19% of their mean size (0.03 eV without RPBE)", "signs": "agree"}, "rates": {"about": "By transition-state theory, at kT/h over the highest in free energy of the top and the two sides, with no tunnelling, diffusion or count of equivalent paths. Where two fragments meet, a constant is per site, and is to be multiplied by both coverages. The adsorbate's atoms vibrate harmonically on a rigid slab, with imaginary modes and those under 50 cm⁻¹ raised to that, which understates the entropy of what is loosely bound.", "°C": [200, 300, 400], "forward": {"rev-vdW-DF2_zero_point_change_to_the_top_eV": -0.04, "rev-vdW-DF2_prefactor_over_the_top_at_300_°C_per_s": "3.1e+12", "log10_rate_constant_per_s": {"rev-vdW-DF2": [2.7, 4.5, 5.7], "r²SCAN+rVV10": [1.1, 3.2, 4.6], "optB88-vdW": [2.5, 4.3, 5.5], "RPBE": [-0.1, 2.2, 3.7], "range": [2.8, 2.3, 2.0], "range_without_RPBE": [1.6, 1.3, 1.1]}}, "backward": {"rev-vdW-DF2_zero_point_change_to_the_top_eV": -0.01, "rev-vdW-DF2_prefactor_over_the_top_at_300_°C_per_s": "3.4e+12", "log10_rate_constant_per_s": {"rev-vdW-DF2": [6.0, 7.1, 8.0], "r²SCAN+rVV10": [4.7, 6.1, 7.1], "optB88-vdW": [6.1, 7.2, 8.0], "RPBE": [3.9, 5.4, 6.5], "range": [2.2, 1.8, 1.5], "range_without_RPBE": [1.4, 1.1, 0.9]}}}, "in_rev-vdW-DF2": {"apart": {"Al(N(CH3)2)(acac)*": "Al to 3 Al; C to 1 Al; O to 1 Al; N to 1 Al", "Al(N(CH3)2)*": "Al to 4 Al and 1 Cu; N to 1 Al", "acac*": "C to 1 Al (×2); O to 2 Al; O to 1 Al"}, "along_the_path": {"before": {"eV_against_the_top_on_the_structures_mesh": -0.56, "parting_Al1–O15_Å": 1.87, "bonded": "Al to 4 Al and 1 Cu; C to 1 Al; O to 2 Al; O to 1 Al; N to 1 Al"}, "top": {"eV_against_the_top_on_the_structures_mesh": 0.0, "parting_Al1–O15_Å": 3.13, "bonded": "Al to 4 Al and 1 Cu; C to 1 Al; O to 2 Al; O to 1 Al; N to 1 Al"}, "after": {"eV_against_the_top_on_the_structures_mesh": -0.08, "parting_Al1–O15_Å": 3.51, "bonded": "Al to 4 Al and 1 Cu; C to 1 Al; O to 2 Al (×2); N to 1 Al"}}, "at_the_top": {"bonds_to_the_slab_Å": {"Al1–Cu(s)": [2.57], "Al1–Al(s)": [2.58, 2.62, 2.87, 3.1], "C6–Al(s)": [2.07], "O7–Al(s)": [1.86, 1.89], "O15–Al(s)": [1.84], "N20–Al(s)": [2.09]}, "own_bonds_Å": {"C2–C6": 1.52, "C6–O7": 1.53, "C6–C8": 1.48, "C8–C10": 1.35, "C10–C11": 1.5, "C10–O15": 1.36, "Al1–N20": 2.0, "C16–N20": 1.48, "N20–C21": 1.49}, "bader_charge_e": -2.62, "bader_charges_e": {"Al1": 0.79, "C2": 0.02, "C6": -0.2, "O7": -1.43, "C8": -0.07, "C10": 0.51, "C11": 0.03, "O15": -1.4, "C16": 0.29, "N20": -1.49, "C21": 0.28}, "work_function_eV": {"clean": 4.06, "with_it": 3.63}, "d_band_centre_of_the_bonded_atoms_when_clean_eV": -3.83, "largest_move_of_a_slab_atom_Å": 0.48, "wavenumbers_cm-1": "34i 81 93 101 105 130 156 172 184 187 208 213 220 224 242 249 258 266 286 318 343 401 425 477 498 517 524 578 628 690 768 875 882 934 992 1006 1011 1016 1058 1074 1084 1131 1148 1184 1196 1300 1346 1359 1382 1412 1413 1418 1420 1422 1428 1430 1441 1456 1615 2894 2899 2902 2902 2948 2953 2957 2962 2993 2994 3032 3066 3094", "structure_Å": "Al1 0.00 0.00 1.62; C2 5.24 2.56 2.70; H3 6.22 2.40 3.18; H4 4.50 2.77 3.50; H5 5.33 3.46 2.07; C6 4.86 1.33 1.89; O7 3.53 1.63 1.20; C8 4.78 0.14 2.78; H9 5.52 0.13 3.57; C10 3.94 -0.92 2.70; C11 3.97 -2.09 3.63; H12 4.15 -3.02 3.07; H13 3.00 -2.20 4.14; H14 4.76 -1.98 4.39; O15 2.96 -1.01 1.76; C16 1.38 2.00 3.35; H17 1.12 1.53 4.31; H18 1.56 3.08 3.53; H19 2.30 1.56 2.97; N20 0.27 1.83 2.38; C21 -0.96 2.31 3.06; H22 -1.85 2.16 2.42; H23 -0.88 3.38 3.30; H24 -1.12 1.75 4.00; Cu(s) 0.58 0.39 -0.85; Al(s) 2.81 0.13 0.32; Al(s) 0.55 -2.13 0.19; Al(s) 0.41 2.59 0.44; Al(s) -1.97 0.28 -0.03; Al(s) 6.00 0.85 0.23; Al(s) 3.64 2.97 -0.10"}}, "notes": ["Whatever has over nine atoms other than H is in a wider cell than the rest. Each energy is taken against its own cell's clean slab."], "notes_on_the_results": {"doubts": ["acac* moves an atom of the slab by 0.8 Å, so it doesn't simply lie on the face as that was cut."]}, "run_times": ["a search for a fragment's poses with the learned potential PET-MAD (134 atoms): 1,342 s on 16 vCPUs (Intel Xeon).", "a search for a step's saddles with the learned potential PET-MAD (134 atoms): 3,778 s on 16 vCPUs (Intel Xeon).", "rev-vdW-DF2 search for a saddle and its ends in our DFT code, with the learned potential PET-MAD choosing the steps (134 atoms): 2,485 s on 16 vCPUs (Intel Xeon).", "rev-vdW-DF2 relaxation of a slab in our DFT code (110 atoms): 31 s on 16 vCPUs (AMD EPYC).", "rev-vdW-DF2 single point on a slab in our DFT code, with a search for lower electronic states, 3 runs (110 to 134 atoms): 31 to 295 s each on 16 vCPUs (AMD EPYC).", "r²SCAN+rVV10 single point on a slab in our DFT code, with a search for lower electronic states, 2 runs (110 to 134 atoms): 165 to 512 s each on 16 vCPUs (AMD EPYC, Intel Xeon).", "optB88-vdW single point on a slab in our DFT code, with a search for lower electronic states, 2 runs (110 to 134 atoms): 66 to 138 s each on 16 vCPUs (AMD EPYC).", "RPBE single point on a slab in our DFT code, with a search for lower electronic states, 2 runs (110 to 134 atoms): 41 to 113 s each on 16 vCPUs (AMD EPYC).", "searches for saddles and their ends with a learned potential, and not DFT (134 atoms): 11 s on one shared H100.", "rev-vdW-DF2 force constants of an adsorbate by finite differences in our DFT code, 4 runs (134 atoms): 952 to 1,777 s each on 16 vCPUs (AMD EPYC, Intel Xeon)."]}